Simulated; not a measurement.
{"material": "amorphous Ge₂₁P₆Se₆₅S₈", "family": "infrared chalcogenide glasses", "design": {"base": "Se", "second": "P", "second_percent": 6, "third": "Ge", "third_percent": 21, "fourth": "S", "fourth_percent": 8}, "nominal_atomic_percent": {"Ge": 21.0, "P": 6.0, "S": 8.0, "Se": 65.0}, "method": "One cell of this glass, which learned potentials quenched from the melt and DFT then relaxed. One cell's values scatter about the glass's. The melts were cooled under a load, which was chosen to bring six trial glasses near their measured densities. So fast a quench leaves more disorder than a real glass has, and the composition may really crystallise or unmix. VASP then calculated the cells in r²SCAN+rVV10 at one k-point, without spin. A cell counts as relaxed if no force is over 0.15 eV/Å. A learned potential proposes how the ions follow a strain or a field, and directions in which it slides are pinned. That can leave one cell's modulus a fifth too high. The moduli are Voigt's averages, an upper bound. Neighbours are counted within 0.4 Å of the sum of their covalent radii but not across four-membered rings, and their means are over the atoms. The mean bond length averages each kind of bond's median. The formation energy is from the elements' crystals and molecules, whose runs had their own cutoff and k-meshes, with no correction. The electrons' responses are plain r²SCAN's. The spectrum is of independent electrons on a finer mesh, with the empty bands raised by HSE06's shift. Tauc's line is fitted where α is 100,000 to 400,000 per cm. The index is at 1550 nm, from that spectrum alone. The index leaves out the defects' absorption, below the Tauc gap or under 0.25 eV in r²SCAN. A nearly gapless cell's index can be a fifth from the others'.", "check_against_measurements": {"summary": "Against measurements on chalcogenide films and glasses, this method's mean error, and its root-mean-square error in a change, were: density 3% low and 4% (32 cases, and 1 with no value); Young's modulus 14% low and 20% (32 cases); index 7% high and 11% (18 cases); dielectric constant κ 4% high and 24% (8 cases, and 2 with no value); Tauc gap 22% low and 29% (27 cases). Over amorphous materials of all sorts, they were 1% high and 2% for 50 bond lengths, and 1% high and 13% for 53 coordination numbers. Between like materials the Tauc gap did no better than predicting no change. There were too few cases to judge dielectric constant κ. No formation energy or thermal conductivity was compared.", "properties": {"density": {"bar": "met", "least_change_taken_as_resolved": "10%"}, "Young's modulus": {"bar": "missed, with an error in a change of 20%, against a bar of 13% and 44% for predicting no change", "least_change_taken_as_resolved": "22%"}, "refractive index": {"bar": "missed, with an error in a change of 11%, against a bar of 3.5% and 22% for predicting no change", "least_change_taken_as_resolved": "13%"}, "mean bond length": {"bar": "missed, with an error in a change of 2.7% among films, against a bar of 2% and 22% for predicting no change", "least_change_taken_as_resolved": "4%"}, "mean coordination number": {"bar": "missed, with an error in a change of 13% (15% among films), against a bar of 10% and 69% for predicting no change", "least_change_taken_as_resolved": "17%"}}, "failed": {"Tauc gap, between like materials": "an error in a change of 29%, against a bar of 9% and 24% for predicting no change"}}, "atoms_in_the_cell": {"Ge": 21, "P": 6, "S": 8, "Se": 65}, "density_g_per_cm3": 4.007, "youngs_modulus_gpa": 15.284, "mean_coordination": 2.48, "mean_bond_length_angstrom": 2.344, "formation_energy_ev_per_atom": -0.128, "static_dielectric_constant": 8.209, "refractive_index": 2.483, "tauc_gap_ev": 1.839, "bulk_modulus_gpa": 12.247, "shear_modulus_gpa": 5.915, "electronic_dielectric_constant": 6.133, "hse06_gap_between_levels_at_gamma_ev": 1.472, "failures": [], "structure_from_the_learned_potential": {"cubic_cell_side_angstrom": 14.265, "positions_angstrom": {"Ge": [[0.917, 11.332, 13.349], [13.291, 4.421, 9.17], [9.37, 8.862, 9.27], [5.688, 11.87, 2.335], [0.187, 1.239, 7.791], [2.126, 6.255, 5.978], [4.721, 1.621, 13.128], [3.961, 9.286, 11.987], [2.105, 3.884, 14.159], [10.529, 1.064, 1.604], [9.431, 11.277, 11.999], [7.529, 12.017, 9.023], [5.48, 5.293, 5.964], [5.839, 7.022, 12.769], [11.637, 13.692, 13.005], [1.346, 10.589, 10.214], [10.836, 1.802, 8.404], [3.91, 12.609, 4.621], [7.871, 5.357, 14.2], [14.129, 0.705, 0.546], [10.751, 9.13, 6.24]], "P": [[13.792, 5.262, 12.642], [8.399, 13.966, 6.451], [1.158, 0.325, 4.316], [1.466, 12.178, 7.007], [13.971, 5.407, 1.828], [10.861, 10.828, 3.584]], "S": [[9.286, 13.095, 8.154], [3.182, 0.431, 4.971], [1.105, 3.871, 12.182], [12.684, 1.193, 2.189], [7.289, 5.482, 12.026], [14.01, 4.413, 3.5], [0.926, 12.426, 11.396], [6.099, 12.701, 4.391]], "Se": [[13.086, 7.466, 2.127], [2.962, 6.929, 8.092], [3.284, 11.076, 6.399], [11.823, 3.762, 7.461], [3.387, 0.829, 11.346], [11.205, 10.029, 8.358], [3.609, 6.929, 11.973], [5.825, 8.82, 3.992], [13.49, 0.881, 12.578], [3.052, 10.425, 13.875], [7.756, 3.265, 1.122], [13.918, 6.638, 8.508], [1.78, 1.935, 1.258], [2.149, 7.992, 4.323], [11.171, 12.964, 4.363], [9.397, 13.787, 3.077], [4.05, 7.478, 3.13], [13.456, 9.715, 13.017], [9.666, 2.043, 10.313], [10.333, 6.795, 6.438], [0.362, 12.638, 1.024], [0.141, 1.94, 5.5], [12.53, 9.83, 4.841], [6.676, 9.772, 2.014], [7.357, 9.746, 8.358], [6.302, 9.283, 12.293], [0.19, 10.709, 8.097], [9.552, 7.581, 2.172], [6.429, 13.247, 0.577], [9.086, 10.106, 4.871], [1.006, 3.076, 9.042], [7.04, 3.884, 7.121], [9.838, 1.427, 6.22], [8.184, 3.761, 5.024], [9.642, 8.94, 11.597], [12.585, 0.139, 8.67], [7.419, 12.356, 11.354], [11.287, 6.55, 3.365], [12.856, 4.231, 0.235], [9.44, 11.373, 0.093], [9.81, 3.292, 2.25], [6.954, 1.883, 12.445], [14.036, 6.043, 6.211], [3.655, 10.312, 9.871], [6.074, 6.603, 0.822], [5.092, 7.327, 7.154], [0.471, 8.658, 11.333], [4.369, 0.235, 0.739], [12.138, 4.421, 11.268], [6.652, 1.823, 10.043], [9.538, 6.585, 8.688], [4.341, 2.43, 9.916], [6.996, 5.703, 4.192], [1.68, 6.011, 0.93], [3.321, 11.627, 2.582], [11.247, 12.473, 11.041], [11.745, 11.982, 0.469], [4.403, 3.882, 13.794], [5.587, 12.972, 8.056], [2.016, 13.938, 8.264], [6.459, 0.754, 7.292], [9.861, 6.625, 0.067], [0.243, 12.633, 5.197], [9.899, 0.907, 13.606], [3.379, 4.317, 5.396]]}}, "structure_relaxed_by_dft": {"cubic_cell_side_angstrom": 14.33, "positions_angstrom": {"Ge": [[0.9, 11.362, 13.426], [13.44, 4.504, 9.13], [9.383, 8.971, 9.396], [5.7, 11.924, 2.354], [0.254, 1.336, 7.854], [2.185, 6.33, 5.901], [4.676, 1.574, 13.236], [3.922, 9.26, 12.092], [2.131, 3.811, 14.242], [10.638, 1.068, 1.64], [9.422, 11.407, 12.074], [7.558, 12.114, 9.062], [5.571, 5.279, 5.881], [5.876, 7.009, 12.861], [11.667, 13.772, 13.079], [1.308, 10.612, 10.289], [10.915, 1.933, 8.478], [3.951, 12.663, 4.687], [7.957, 5.295, 14.226], [14.202, 0.66, 0.561], [10.738, 9.196, 6.304]], "P": [[13.943, 5.141, 12.64], [8.425, 14.087, 6.549], [1.185, 0.304, 4.391], [1.464, 12.285, 7.1], [13.978, 5.391, 1.777], [11.004, 10.853, 3.595]], "S": [[9.311, 13.273, 8.287], [3.196, 0.415, 5.072], [1.123, 3.67, 12.26], [12.798, 1.088, 2.255], [7.29, 5.46, 12.06], [13.941, 4.376, 3.424], [0.916, 12.461, 11.472], [6.142, 12.697, 4.442]], "Se": [[13.164, 7.483, 2.084], [3.075, 7.014, 7.992], [3.245, 11.143, 6.458], [11.92, 3.86, 7.454], [3.326, 0.785, 11.457], [11.184, 10.155, 8.407], [3.61, 6.893, 12.12], [5.821, 8.828, 3.956], [13.565, 0.848, 12.659], [2.984, 10.364, 13.989], [7.915, 3.229, 1.143], [14.015, 6.74, 8.475], [1.782, 1.875, 1.296], [2.136, 8.045, 4.231], [11.166, 12.984, 4.451], [9.46, 13.835, 3.082], [4.047, 7.521, 3.037], [13.488, 9.766, 13.065], [9.695, 2.245, 10.329], [9.76, 7.034, 6.557], [0.329, 12.654, 1.034], [0.168, 1.952, 5.538], [12.595, 9.835, 4.925], [6.638, 9.806, 1.972], [7.38, 9.829, 8.417], [6.274, 9.293, 12.359], [0.167, 10.814, 8.162], [9.626, 7.646, 2.031], [6.428, 13.356, 0.623], [9.17, 10.041, 4.733], [1.143, 3.24, 8.949], [7.134, 3.92, 7.119], [9.938, 1.428, 6.289], [8.325, 3.745, 5.035], [9.667, 9.069, 11.725], [12.712, 0.31, 8.81], [7.407, 12.457, 11.398], [11.32, 6.673, 3.319], [12.884, 4.229, 0.153], [9.415, 11.563, 0.108], [9.986, 3.319, 2.268], [6.916, 1.784, 12.586], [14.147, 6.13, 6.187], [3.617, 10.293, 9.976], [6.21, 6.582, 0.846], [5.218, 7.35, 7.032], [0.458, 8.671, 11.417], [4.306, 0.179, 0.789], [12.307, 4.315, 11.225], [6.629, 1.706, 10.161], [9.755, 6.695, 8.876], [4.364, 2.342, 10.009], [7.155, 5.707, 4.171], [1.662, 5.938, 0.916], [3.321, 11.74, 2.64], [11.236, 12.588, 11.086], [11.748, 12.06, 0.459], [4.431, 3.845, 13.92], [5.646, 13.027, 7.998], [2.054, 14.065, 8.315], [6.501, 0.837, 7.365], [9.946, 6.582, 14.306], [0.221, 12.715, 5.294], [9.993, 1.0, 13.697], [3.433, 4.395, 5.266]]}}, "run_times": ["melt and quench on a learned NEP in LAMMPS, and an anneal on PET-MAD-S 1.6, 6 runs (100 atoms): 684 to 1,168 s each on 4 vCPUs (AMD EPYC, Intel Xeon).", "r²SCAN+rVV10 relaxation in VASP, 6 runs (100 atoms): 493 to 1,595 s each on 16 vCPUs (AMD EPYC).", "r²SCAN response to a field in VASP, 4 runs (100 atoms): 2,105 to 3,087 s each on 16 vCPUs (AMD EPYC).", "r²SCAN+rVV10 force constants in VASP, 4 runs (100 atoms): 532 to 902 s each on 16 vCPUs (AMD EPYC, Intel Xeon).", "r²SCAN+rVV10 elastic constants in VASP, 6 runs (100 atoms): 1,156 to 1,594 s each on 16 vCPUs (AMD EPYC, Intel Xeon).", "HSE06 levels in VASP, 4 runs (100 atoms): 167 to 340 s each on 16 vCPUs (AMD EPYC, Intel Xeon).", "r²SCAN optical spectrum in VASP, 4 runs (100 atoms): 565 to 1,070 s each on 16 vCPUs (AMD EPYC, Intel Xeon)."]}